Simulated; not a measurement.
{"formula": "Tl3ZrF7", "space_group": "R3m", "property": "electric field gradients and quadrupole couplings", "method": {"name": "r²SCAN", "program": "dft", "known_error": "In our tests on 74 crystals, 83 quadrupole couplings of various elements lay typically 10% from the measured ones, and within 25% four times in five, though small ones can be far off."}, "notes": ["The gradients are for atoms at rest. Vzz is the tensor's principal value of largest size. A coupling is the size of eQVzz/h, for the isotope's tabulated quadrupole moment Q (Stone, IAEA, INDC(NDS)-0833, 2021). A site's number counts its element's sites in the structure's order.", "Spin–orbit coupling is left out, which can move the gradients at and beside Tl. In our tests it moved some heavy elements' by next to nothing, and Bi's in Bi₂Se₃ by over half.", "We haven't compared a gradient at Tl with measurement, so the known error doesn't cover it.", "The remaining notes are on the crystal's structure and ground state.", "The gap of a halide in r²SCAN is typically 25 to 35% too narrow, by our tests.", "With spin–orbit coupling a gap in r²SCAN is usually too narrow, so it needn't be nearer the real one than the gap without."], "structure": {"cell": {"a": 8.098, "c": 10.98}, "sites": [["Tl", "9b", 0.1566, 0.8434, 0], ["Zr", "3a", 0, 0, 0.6276], ["F", "3a", 0, 0, 0.4326], ["F", "9b", 0.1135, 0.8865, 0.7455], ["F", "9b", 0.1901, 0.8099, 0.2421]], "relaxed_in": "r²SCAN", "starting_structure": "a calculated one from the Alexandria database"}, "values": {"sites": {"Tl": {"Vzz_1e21_V_per_m2": 6.9, "asymmetry": 0.18}, "Zr": {"Vzz_1e21_V_per_m2": -1.39, "asymmetry": 0.0, "Vzz_axis": "along c (towards a neighbouring F)", "isotope": "91Zr", "quadrupole_coupling_size_MHz": 5.9, "highest_NQR_line_MHz": 1.77}, "F1": {"Vzz_1e21_V_per_m2": 4.6, "asymmetry": 0.0}, "F2": {"Vzz_1e21_V_per_m2": 4.46, "asymmetry": 0.42}, "F3": {"Vzz_1e21_V_per_m2": 3.98, "asymmetry": 0.65}}}, "ground_state": {"method": "r²SCAN", "program": "dft", "energy_above_hull_meV_per_atom": 5, "magnetic_order": "none"}, "run_times": {"this_property": ["r²SCAN single point with electric field gradients (11 atoms, 200 k-points): 26 s on 4 vCPUs (Intel Xeon)."]}}